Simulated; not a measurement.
{"formula": "Ag3PtF8", "space_group": "C222", "property": "magnetic ground state among collinear orders", "method": {"name": "r²SCAN", "program": "dft", "known_error": "On oxides and halides that come out as metals without a U in our tests, it told rightly whether a magnet has a net moment or is an antiferromagnet in 25 of 44, and gave moments to 32 of 38 that have no magnetic order. Its competing phases and elements may have used any of our builds. Put on one zero, their energies agreed within 0.13 meV per atom in nine of ten, but about one magnetic run in fifty ended in another state."}, "notes": ["The moments are spins alone, and a site's is that within a sphere whose radius is about 0.4 of its atom's shortest bond.", "A label such as Ag1 counts that element's sites, in the structure's order.", "The values with spin–orbit coupling rest on a further run, with no atom moved and the spins started along c. All the others leave it out.", "Without a U, r²SCAN can turn an insulating oxide or halide with moments into a metal.", "r²SCAN can give a metal moments that are too large, or that the real one lacks, and can choose the wrong order."], "caution": "Some of these results are doubtful; see the notes after them.", "values": {"magnetic_order": "ferromagnetic", "kind_of_order_is_decided_in_this_method": false, "net_moment_μB_per_formula_unit": 0.98, "magnetisation_T": 0.055, "site_moments_μB": {"Ag1": 0.34, "Ag2": 0.13, "F1": 0.11}, "spin_polarisation_at_fermi_level_percent": -85, "with_spin_orbit": {"sizes_of_spin_moments_μB": {"Ag": {"from": 0.11, "to": 0.33}}, "net_spin_moment_μB_per_formula_unit": 0.91}, "without_it_on_the_same_k_points": {"sizes_of_spin_moments_μB": {"Ag": {"from": 0.12, "to": 0.34}}, "net_spin_moment_μB_per_formula_unit": 0.97}, "list_of_orders": [{"order": "parallel spins", "energy_meV_per_magnetic_atom": 0}, {"order": "spins opposed in none of the Ag1–Ag1 pairs at 5.59 Å, none at 6.09 Å and all at 6.95 Å", "energy_meV_per_magnetic_atom": 6.2}, {"order": "spins opposed in none of the Ag1–Ag1 pairs at 5.59 Å, all at 6.09 Å and none at 6.95 Å", "energy_meV_per_magnetic_atom": 7.6}, {"order": "spins opposed in half of the Ag1–Ag1 pairs at 5.59 Å, 3/4 at 6.09 Å and none at 6.95 Å", "energy_meV_per_magnetic_atom": 7.9}, {"order": "spins opposed in all of the Ag1–Ag1 pairs at 5.59 Å, half at 6.09 Å and none at 6.95 Å", "energy_meV_per_magnetic_atom": 11.3}]}, "structure": {"cell": {"a": 5.595, "b": 10.814, "c": 6.954}, "sites": [["Ag", "2a", 0, 0, 0], ["Ag", "4k", 0.25, 0.25, 0.7601], ["Pt", "2d", 0, 0, 0.5], ["F", "4g", 0, 0.1947, 0], ["F", "4h", 0, 0.1806, 0.5], ["F", "8l", 0.2348, 0.0045, 0.7053]], "relaxed_in": "r²SCAN", "starting_structure": "a calculated one from the Alexandria database"}, "ground_state": {"method": "r²SCAN", "program": "dft", "energy_above_hull_meV_per_atom": 59}, "notes_on_the_results": {"notes": ["By their coarse meshes of k-points, the list's energies can be several meV off.", "The polarisation is averaged over about 0.1 eV, and is negative since it favours the minority spin.", "In a separate calculation of its elastic constants at 0 K, a strain lowered the structure's energy, so it came out mechanically unstable. These values are for it undistorted.", "The magnetic order is undecided, since the lowest states are too close to rank with confidence. One of them has opposed spins and no net moment, and the values are for another.", "This is the lowest state found from 12 collinear starts. The list's distances and energies, per magnetic atom, are from rougher runs with fewer k-points, on the structure relaxed from parallel spins. With the full k-points, and relaxed only where that promised a gain, the best other state lies 1.7 meV per magnetic atom higher. The list leaves out further states, from +11.5 up. The atoms that count as magnetic here are 1/3 of the Ag.", "The ground state's Fermi level lies about 0.3 eV below a gap of about 1.5 eV, with 1 hole between them for every 12 atoms. The majority spin has a gap of 1.83 eV, with the Fermi level within 0.05 eV of its lower edge."]}}